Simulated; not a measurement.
{"material": "TiAl₂ on H-terminated diamond(111)", "family": "contacts to diamond", "design": {"semiconductor": "diamond", "face": "(111)", "contact": "TiAl2", "termination": "H"}, "name": "TiAl₂ on H-terminated diamond(111)", "semiconductor": "diamond", "semiconductor_face": "(111)", "contact": "TiAl2", "contact_structure": "relaxed from COD 1528043", "contact_space_group": "Cmmm", "spin": "none, so any magnetic order is left out", "terminating_element": "H", "segregated_element": null, "method": "Periodic cells of alternating semiconductor and contact, each with two interfaces and its own orientation of the contact, which takes the strain. The learned potential PET-MAD chose each cell's endings and arrangement. Our DFT code then relaxed all but the semiconductor's middle in r²SCAN (PAW, 480 eV). A barrier joins r²SCAN's Fermi level to the bulk's HSE06 band edges through the electrostatic potential in that middle, with spin–orbit coupling in the valence edge. It and the interface energy are means of the cell's two interfaces. The interface energy is against the bulk semiconductor and the strained contact, whose strain energy is the learned potential's, at the chemical potentials given, which are in the middle of any range that is left free, and against the pure element for any added atoms. That with no reservoir has each cell at the potentials that favour it least, of those that the two crystals allow. A relaxation has settled once its forces are under 0.12 eV/Å and the next step promises under 0.03 eV, or once they are under 0.35 eV/Å and two steps have gained under 0.03 eV.", "check_against_measurements": {"summary": "This method failed its comparison with measurements on such contacts. Against published hole barriers of 38 contacts on bare or terminated diamond, it was 0.62 eV off (root mean square), and 0.31 eV too high on average. The difference between two contacts or terminations was 0.66 eV off, which ties with the 0.67 eV of predicting none. Compounds and interface energies are unchecked. That comparison came before terminated faces were made to keep their order, and a rerun of most of those cases was no better. The calculated gap is 5.30 eV, against a measured 5.47 (as quoted by Baumann and Nemanich, Journal of Applied Physics 83, 2072, 1998). So these values are this method's, and aren't known to be a real contact's.", "properties": {}}, "notes": ["every interface is clean and at 0 K; the search lets the outer 3 to 4 Å of each crystal mix, which for a reactive metal can take up most or all of the contact, as that may be only 11 Å thick", "the search is short and can miss the lowest arrangement, and the barriers have no image lowering or band bending", "the k-mesh is shifted to leave out the zone's centre, so states at a band's very edge aren't sampled; a negative barrier means that the Fermi level lies in the band, and its size is rough", "VASP supplied the band edges' small steps from the k-mesh to the true extrema, and the spin–orbit shift", "each face has one terminating atom for each of its outer atoms, and the search favoured arrangements that keep that layer on it under the contact"], "caution": "Some of these results are doubtful; see the notes after them.", "electron_barrier_eV": 4.8, "hole_barrier_eV": 0.49, "hse06_band_gap_eV": 5.3, "interface_energy_J_per_m2": 0.82, "interface_energy_with_no_reservoir_J_per_m2": 1.0, "values_are": "means over the cells", "cells_without_a_result": 0, "barrier_standard_error_eV": 0.1, "barrier_standard_error_is": "from the 0.14 eV by which such a contact's cells usually scatter", "chemical_potentials_against_the_elements_eV": {"C": 0.0, "Ti": -0.71, "Al": -0.36}, "cells": [{"contact_face": "(110)", "contact_strains_percent": [3.1, -5.4], "area_angstrom2": 49.4, "formula": "C162H18Al26Ti12", "electron_barrier_eV": 4.8, "hole_barrier_eV": 0.5, "interface_energy_J_per_m2": 0.81, "k_mesh": [4, 4, 1], "largest_force_eV_per_angstrom": 0.126, "relaxation_settled": true, "thickest_mixed_layer_angstrom": 0.0, "contact_atoms": 38, "contact_atoms_over_3.6_angstrom_from_the_semiconductors": 38, "structure_from_the_learned_potential": {"lattice_angstrom": [[7.553, 0.0, 0.0], [-3.777, 6.541, 0.0], [3.049, -0.819, 36.121]], "species": ["Ti", "Ti", "Al", "Al", "Ti", "Ti", "Al", "Al", "Al", "Al", "Al", "Al", "H", "H", "H", "H", "H", "H", "H", "H", "H", "C", "C", "C", "C", "C", "C", "C", "C", "C", "C", "C", "C", "C", "C", "C", "C", "C", "C", "C", "C", "C", "C", "C", "C", "C", "C", "C", "C", "C", "C", "C", "C", "C", "C", "C", "C", "C", "C", "C", "C", "C", "C", "C", "C", "C", "C", "C", "C", "C", "C", "C", "C", "C", "C", "C", "C", "C", "C", "C", "C", "C", "C", "C", "C", "C", "C", "C", "C", "C", "C", "C", "C", "C", "C", "C", "C", "C", "C", "C", "C", "C", "C", "C", "C", "C", "C", "C", "C", "C", "C", "C", "C", "C", "C", "C", "C", "C", "C", "C", "C", "C", "C", "C", "C", "C", "C", "C", "C", "C", "C", "C", "C", "C", "C", "C", "C", "C", "C", "C", "C", "C", "C", "C", "C", "C", "C", "C", "C", "C", "C", "C", "C", "C", "C", "C", "C", "C", "C", "C", "C", "C", "C", "C", "C", "C", "C", "C", "C", "C", "C", "C", "C", "C", "C", "C", "C", "C", "C", "C", "C", "C", "C", "H", "H", "H", "H", "H", "H", "H", "H", "H", "Al", "Al", "Ti", "Ti", "Al", "Al", "Ti", "Ti", "Al", "Al", "Al", "Al", "Al", "Al", "Ti", "Ti", "Al", "Al", "Ti", "Ti", "Al", "Al", "Al", "Al", "Al", "Al"], "cartesian_positions_angstrom": [[3.832, 3.831, -15.575], [0.055, 3.831, -15.574], [5.718, 2.001, -14.953], [1.943, 2.001, -14.954], [3.832, 6.662, -14.414], [0.056, 6.66, -14.412], [-1.833, 4.616, -13.693], [1.946, 4.616, -13.693], [0.055, 2.584, -13.035], [3.831, 2.584, -13.028], [5.723, 0.712, -12.556], [1.943, 0.71, -12.56], [3.784, 0.72, -9.548], [3.78, 5.094, -9.558], [0.008, 2.903, -9.552], [1.264, 5.084, -9.553], [-1.251, 5.089, -9.555], [2.531, 2.909, -9.559], [1.262, 0.721, -9.549], [5.032, 2.903, -9.553], [6.296, 0.729, -9.542], [3.78, 0.724, -8.447], [0.004, 2.906, -8.451], [3.783, 5.084, -8.456], [1.265, 5.087, -8.452], [-1.252, 5.086, -8.454], [2.522, 2.905, -8.458], [1.262, 0.726, -8.448], [5.04, 2.903, -8.452], [6.3, 0.721, -8.441], [0.007, 5.81, -7.966], [5.04, 1.449, -7.963], [-1.255, 3.634, -7.965], [1.265, 3.632, -7.969], [0.006, 1.453, -7.964], [-2.511, 5.812, -7.97], [2.522, 1.452, -7.965], [2.525, 5.807, -7.963], [3.78, 3.629, -7.968], [0.006, 5.813, -6.42], [5.04, 1.452, -6.417], [-1.254, 3.633, -6.421], [1.264, 3.633, -6.423], [-2.512, 5.813, -6.424], [2.521, 1.452, -6.422], [0.004, 1.453, -6.417], [2.525, 5.81, -6.419], [3.781, 3.634, -6.421], [-1.254, 6.54, -5.909], [3.779, 2.179, -5.908], [1.265, 2.18, -5.906], [1.267, 6.537, -5.908], [2.522, 4.358, -5.905], [0.004, 4.358, -5.907], [6.298, 2.182, -5.906], [-2.512, 4.36, -5.908], [7.558, -0.003, -5.908], [2.522, -0.001, -4.369], [1.258, 2.178, -4.365], [-1.257, 2.178, -4.367], [3.78, 2.174, -4.365], [0.002, -0.002, -4.367], [5.037, -0.002, -4.366], [0.002, 4.36, -4.365], [2.52, 4.362, -4.365], [-2.517, 4.36, -4.366], [5.038, 2.906, -3.85], [3.779, 5.087, -3.849], [6.296, 0.725, -3.853], [0.0, 2.907, -3.85], [-1.257, 5.088, -3.851], [1.263, 0.722, -3.852], [2.52, 2.906, -3.854], [1.26, 5.087, -3.852], [3.78, 0.721, -3.849], [5.036, 2.907, -2.313], [3.777, 5.088, -2.313], [6.294, 0.727, -2.313], [0.0, 2.907, -2.313], [-1.259, 5.088, -2.313], [1.259, 0.727, -2.313], [2.518, 2.907, -2.313], [1.259, 5.088, -2.313], [3.777, 0.727, -2.313], [-1.259, 3.634, -1.799], [-2.518, 5.814, -1.799], [0.0, 1.454, -1.799], [1.259, 3.634, -1.799], [0.0, 5.814, -1.799], [2.518, 1.454, -1.799], [3.777, 3.634, -1.799], [2.518, 5.814, -1.799], [5.036, 1.454, -1.799], [-1.259, 3.634, -0.257], [-2.518, 5.814, -0.257], [0.0, 1.454, -0.257], [1.259, 3.634, -0.257], [0.0, 5.814, -0.257], [2.518, 1.454, -0.257], [3.777, 3.634, -0.257], [2.518, 5.814, -0.257], [5.036, 1.454, -0.257], [0.0, 4.361, 0.257], [-1.259, 6.541, 0.257], [1.259, 2.18, 0.257], [2.518, 4.361, 0.257], [1.259, 6.541, 0.257], [3.777, 2.18, 0.257], [5.036, 4.361, 0.257], [0.0, 0.0, 0.257], [-1.259, 2.18, 0.257], [0.0, 4.361, 1.799], [-1.259, 6.541, 1.799], [1.259, 2.18, 1.799], [2.518, 4.361, 1.799], [1.259, 6.541, 1.799], [3.777, 2.18, 1.799], [5.036, 4.361, 1.799], [0.0, 0.0, 1.799], [-1.259, 2.18, 1.799], [1.259, 5.088, 2.313], [3.777, 0.727, 2.313], [2.518, 2.907, 2.313], [3.777, 5.088, 2.313], [6.294, 0.727, 2.313], [5.036, 2.907, 2.313], [-1.259, 5.088, 2.313], [1.259, 0.727, 2.313], [0.0, 2.907, 2.313], [1.259, 5.086, 3.846], [3.775, 0.722, 3.854], [2.515, 2.906, 3.85], [3.773, 5.086, 3.853], [6.291, 0.72, 3.851], [5.032, 2.903, 3.847], [-1.259, 5.086, 3.851], [1.254, 0.723, 3.85], [-0.001, 2.902, 3.853], [2.514, 5.811, 4.366], [-2.519, 5.811, 4.364], [5.036, 1.452, 4.359], [2.513, 1.451, 4.362], [3.776, 3.63, 4.362], [1.257, 3.634, 4.362], [-0.005, 1.447, 4.363], [0.002, 5.808, 4.364], [-1.263, 3.63, 4.358], [2.52, 5.808, 5.906], [-2.516, 5.81, 5.903], [5.032, 1.449, 5.902], [0.001, 5.811, 5.902], [3.774, 3.627, 5.902], [2.515, 1.449, 5.904], [1.26, 3.626, 5.903], [-1.259, 3.628, 5.899], [-0.0, 1.447, 5.904], [2.519, 4.355, 6.416], [-0.001, 4.356, 6.413], [1.257, 2.174, 6.419], [0.001, -0.006, 6.419], [5.034, 4.354, 6.415], [3.773, 2.175, 6.418], [1.26, 6.536, 6.418], [2.52, -0.006, 6.42], [6.294, 2.174, 6.416], [2.517, 4.353, 7.962], [-0.001, 4.356, 7.96], [0.003, -0.006, 7.964], [1.259, 2.174, 7.963], [-2.52, 4.355, 7.961], [2.518, -0.004, 7.965], [3.771, 2.172, 7.964], [5.034, -0.005, 7.965], [-1.261, 2.173, 7.961], [3.775, 5.08, 8.447], [1.26, 5.081, 8.444], [-1.262, 5.082, 8.444], [-0.002, 2.9, 8.441], [3.775, 0.722, 8.455], [5.032, 2.899, 8.433], [2.516, 2.901, 8.449], [6.296, 0.72, 8.446], [1.26, 0.723, 8.45], [3.771, 5.079, 9.548], [1.264, 5.079, 9.544], [-0.005, 2.901, 9.541], [-1.262, 5.08, 9.545], [3.77, 0.725, 9.557], [5.033, 2.899, 9.534], [2.518, 2.899, 9.55], [6.296, 0.718, 9.548], [1.261, 0.733, 9.55], [4.985, 2.499, 12.476], [1.208, 2.489, 12.484], [3.104, 0.651, 13.123], [6.869, 0.652, 13.124], [-2.566, 5.222, 13.47], [1.211, 5.218, 13.469], [3.099, 3.381, 14.242], [-0.676, 3.381, 14.242], [1.212, 1.366, 14.903], [4.989, 1.37, 14.903], [-0.674, 5.834, 15.471], [3.101, 5.834, 15.471], [4.989, 3.811, 16.15], [1.212, 3.81, 16.15], [3.102, 1.764, 16.81], [-0.675, 1.764, 16.81], [1.214, 6.456, 17.388], [-2.563, 6.456, 17.387], [-0.673, 4.617, 17.97], [3.104, 4.618, 17.97], [1.215, 2.597, 18.615], [4.991, 2.598, 18.616], [3.103, 0.545, 19.266], [6.881, 0.544, 19.266], [-2.561, 5.028, 19.922], [1.216, 5.028, 19.922]]}, "structure_relaxed_in_r2scan": {"lattice_angstrom": [[7.553, 0.0, 0.0], [-3.777, 6.541, 0.0], [3.039, -0.774, 36.068]], "species": ["Ti", "Ti", "Al", "Al", "Ti", "Ti", "Al", "Al", "Al", "Al", "Al", "Al", "H", "H", "H", "H", "H", "H", "H", "H", "H", "C", "C", "C", "C", "C", "C", "C", "C", "C", "C", "C", "C", "C", "C", "C", "C", "C", "C", "C", "C", "C", "C", "C", "C", "C", "C", "C", "C", "C", "C", "C", "C", "C", "C", "C", "C", "C", "C", "C", "C", "C", "C", "C", "C", "C", "C", "C", "C", "C", "C", "C", "C", "C", "C", "C", "C", "C", "C", "C", "C", "C", "C", "C", "C", "C", "C", "C", "C", "C", "C", "C", "C", "C", "C", "C", "C", "C", "C", "C", "C", "C", "C", "C", "C", "C", "C", "C", "C", "C", "C", "C", "C", "C", "C", "C", "C", "C", "C", "C", "C", "C", "C", "C", "C", "C", "C", "C", "C", "C", "C", "C", "C", "C", "C", "C", "C", "C", "C", "C", "C", "C", "C", "C", "C", "C", "C", "C", "C", "C", "C", "C", "C", "C", "C", "C", "C", "C", "C", "C", "C", "C", "C", "C", "C", "C", "C", "C", "C", "C", "C", "C", "C", "C", "C", "C", "C", "C", "C", "C", "C", "C", "C", "H", "H", "H", "H", "H", "H", "H", "H", "H", "Al", "Al", "Ti", "Ti", "Al", "Al", "Ti", "Ti", "Al", "Al", "Al", "Al", "Al", "Al", "Ti", "Ti", "Al", "Al", "Ti", "Ti", "Al", "Al", "Al", "Al", "Al", "Al"], "cartesian_positions_angstrom": [[3.832, 3.796, -15.476], [0.056, 3.797, -15.476], [5.719, 1.977, -14.898], [1.942, 1.977, -14.898], [3.832, 6.653, -14.334], [0.056, 6.652, -14.332], [-1.833, 4.634, -13.621], [1.945, 4.634, -13.621], [0.061, 2.58, -12.963], [3.837, 2.577, -12.963], [5.716, 0.722, -12.488], [1.935, 0.722, -12.488], [3.775, 0.73, -9.565], [3.775, 5.083, -9.567], [-0.002, 2.904, -9.566], [1.26, 5.087, -9.565], [-1.261, 5.087, -9.561], [2.512, 2.905, -9.566], [1.257, 0.731, -9.565], [5.037, 2.904, -9.563], [6.294, 0.727, -9.566], [3.776, 0.726, -8.46], [-0.001, 2.906, -8.462], [3.775, 5.086, -8.463], [1.259, 5.088, -8.461], [-1.26, 5.088, -8.457], [2.516, 2.908, -8.463], [1.258, 0.727, -8.458], [5.035, 2.906, -8.461], [6.292, 0.727, -8.459], [0.0, 5.815, -7.974], [5.034, 1.453, -7.973], [-1.26, 3.633, -7.974], [1.257, 3.634, -7.975], [-0.002, 1.453, -7.974], [-2.521, 5.815, -7.975], [2.517, 1.455, -7.975], [2.517, 5.815, -7.975], [3.775, 3.633, -7.975], [-0.001, 5.813, -6.424], [5.035, 1.454, -6.424], [-1.261, 3.636, -6.424], [1.258, 3.635, -6.426], [-2.518, 5.815, -6.425], [2.516, 1.454, -6.425], [-0.001, 1.453, -6.424], [2.516, 5.814, -6.424], [3.776, 3.633, -6.426], [-1.259, 6.542, -5.911], [3.775, 2.18, -5.912], [1.257, 2.182, -5.911], [1.256, 6.542, -5.912], [2.518, 4.361, -5.911], [-0.001, 4.36, -5.91], [6.294, 2.182, -5.912], [-2.521, 4.361, -5.911], [7.552, -0.001, -5.912], [2.517, 0.0, -4.368], [1.258, 2.18, -4.368], [-1.259, 2.181, -4.368], [3.776, 2.18, -4.369], [-0.0, -0.0, -4.369], [5.034, -0.0, -4.369], [-0.001, 4.36, -4.368], [2.517, 4.361, -4.368], [-2.519, 4.361, -4.369], [5.034, 2.907, -3.855], [3.776, 5.088, -3.855], [6.294, 0.726, -3.856], [-0.001, 2.907, -3.854], [-1.26, 5.087, -3.855], [1.258, 0.727, -3.855], [2.517, 2.907, -3.855], [1.258, 5.087, -3.855], [3.776, 0.727, -3.855], [5.036, 2.907, -2.313], [3.777, 5.088, -2.313], [6.294, 0.727, -2.313], [0.0, 2.907, -2.313], [-1.259, 5.088, -2.313], [1.259, 0.727, -2.313], [2.518, 2.907, -2.313], [1.259, 5.088, -2.313], [3.777, 0.727, -2.313], [-1.259, 3.634, -1.799], [-2.518, 5.814, -1.799], [0.0, 1.454, -1.799], [1.259, 3.634, -1.799], [0.0, 5.814, -1.799], [2.518, 1.454, -1.799], [3.777, 3.634, -1.799], [2.518, 5.814, -1.799], [5.036, 1.454, -1.799], [-1.259, 3.634, -0.257], [-2.518, 5.814, -0.257], [0.0, 1.454, -0.257], [1.259, 3.634, -0.257], [0.0, 5.814, -0.257], [2.518, 1.454, -0.257], [3.777, 3.634, -0.257], [2.518, 5.814, -0.257], [5.036, 1.454, -0.257], [0.0, 4.361, 0.257], [-1.259, 6.541, 0.257], [1.259, 2.18, 0.257], [2.518, 4.361, 0.257], [1.259, 6.541, 0.257], [3.777, 2.18, 0.257], [5.036, 4.361, 0.257], [0.0, 0.0, 0.257], [-1.259, 2.18, 0.257], [0.0, 4.361, 1.799], [-1.259, 6.541, 1.799], [1.259, 2.18, 1.799], [2.518, 4.361, 1.799], [1.259, 6.541, 1.799], [3.777, 2.18, 1.799], [5.036, 4.361, 1.799], [0.0, 0.0, 1.799], [-1.259, 2.18, 1.799], [1.259, 5.088, 2.313], [3.777, 0.727, 2.313], [2.518, 2.907, 2.313], [3.777, 5.088, 2.313], [6.294, 0.727, 2.313], [5.036, 2.907, 2.313], [-1.259, 5.088, 2.313], [1.259, 0.727, 2.313], [0.0, 2.907, 2.313], [1.258, 5.087, 3.854], [3.775, 0.729, 3.856], [2.518, 2.907, 3.855], [3.775, 5.09, 3.855], [6.295, 0.726, 3.855], [5.034, 2.906, 3.854], [-1.257, 5.089, 3.855], [1.257, 0.726, 3.854], [-0.0, 2.909, 3.856], [2.515, 5.814, 4.369], [-2.517, 5.814, 4.368], [5.036, 1.452, 4.37], [2.515, 1.454, 4.369], [3.776, 3.636, 4.368], [1.26, 3.634, 4.369], [-0.0, 1.455, 4.368], [0.001, 5.816, 4.37], [-1.261, 3.634, 4.368], [2.519, 5.816, 5.911], [-2.518, 5.815, 5.911], [5.036, 1.454, 5.913], [0.0, 5.816, 5.913], [3.775, 3.636, 5.911], [2.518, 1.456, 5.912], [1.259, 3.635, 5.912], [-1.258, 3.636, 5.911], [-0.001, 1.455, 5.911], [2.517, 4.363, 6.425], [0.001, 4.362, 6.425], [1.258, 2.181, 6.424], [0.001, 0.001, 6.426], [5.035, 4.361, 6.423], [3.778, 2.182, 6.424], [1.259, 6.542, 6.424], [2.517, 0.001, 6.425], [6.294, 2.183, 6.423], [2.517, 4.361, 7.974], [0.0, 4.362, 7.974], [0.001, 0.002, 7.976], [1.26, 2.182, 7.973], [-2.518, 4.364, 7.973], [2.518, 0.002, 7.975], [3.776, 2.179, 7.974], [5.034, 0.003, 7.974], [-1.259, 2.18, 7.972], [3.776, 5.089, 8.461], [1.259, 5.091, 8.46], [-1.258, 5.09, 8.461], [-0.001, 2.908, 8.457], [3.776, 0.728, 8.464], [5.035, 2.909, 8.453], [2.518, 2.908, 8.461], [6.294, 0.728, 8.461], [1.259, 0.729, 8.461], [3.776, 5.089, 9.564], [1.259, 5.09, 9.563], [-0.001, 2.905, 9.561], [-1.259, 5.09, 9.564], [3.778, 0.731, 9.569], [5.034, 2.906, 9.559], [2.52, 2.906, 9.564], [6.293, 0.731, 9.566], [1.259, 0.728, 9.564], [4.996, 2.48, 12.441], [1.219, 2.481, 12.441], [3.089, 0.668, 13.111], [6.867, 0.668, 13.111], [-2.557, 5.235, 13.435], [1.219, 5.236, 13.435], [3.101, 3.352, 14.213], [-0.677, 3.352, 14.214], [1.214, 1.33, 14.903], [4.991, 1.329, 14.903], [-0.673, 5.832, 15.462], [3.103, 5.832, 15.462], [4.984, 3.801, 16.146], [1.208, 3.801, 16.145], [3.104, 1.761, 16.822], [-0.672, 1.761, 16.821], [1.213, 6.452, 17.39], [-2.563, 6.451, 17.39], [-0.681, 4.621, 17.964], [3.096, 4.621, 17.964], [1.216, 2.592, 18.633], [4.993, 2.592, 18.633], [3.098, 0.555, 19.277], [6.875, 0.554, 19.278], [-2.564, 5.055, 19.94], [1.212, 5.055, 19.94]]}}, {"contact_face": "(110)", "contact_strains_percent": [3.1, -5.4], "area_angstrom2": 49.4, "formula": "C180H18Al28Ti12", "electron_barrier_eV": 4.8, "hole_barrier_eV": 0.49, "interface_energy_J_per_m2": 0.84, "k_mesh": [4, 4, 1], "largest_force_eV_per_angstrom": 0.242, "relaxation_settled": true, "thickest_mixed_layer_angstrom": 0.0, "contact_atoms": 40, "contact_atoms_over_3.6_angstrom_from_the_semiconductors": 40, "structure_from_the_learned_potential": {"lattice_angstrom": [[7.553, 0.0, 0.0], [-3.777, 6.541, 0.0], [3.182, -2.62, 39.057]], "species": ["Ti", "Ti", "Al", "Al", "Ti", "Ti", "Al", "Al", "Al", "Al", "Al", "H", "H", "H", "H", "H", "H", "H", "H", "H", "C", "C", "C", "C", "C", "C", "C", "C", "C", "C", "C", "C", "C", "C", "C", "C", "C", "C", "C", "C", "C", "C", "C", "C", "C", "C", "C", "C", "C", "C", "C", "C", "C", "C", "C", "C", "C", "C", "C", "C", "C", "C", "C", "C", "C", "C", "C", "C", "C", "C", "C", "C", "C", "C", "C", "C", "C", "C", "C", "C", "C", "C", "C", "C", "C", "C", "C", "C", "C", "C", "C", "C", "C", "C", "C", "C", "C", "C", "C", "C", "C", "C", "C", "C", "C", "C", "C", "C", "C", "C", "C", "C", "C", "C", "C", "C", "C", "C", "C", "C", "C", "C", "C", "C", "C", "C", "C", "C", "C", "C", "C", "C", "C", "C", "C", "C", "C", "C", "C", "C", "C", "C", "C", "C", "C", "C", "C", "C", "C", "C", "C", "C", "C", "C", "C", "C", "C", "C", "C", "C", "C", "C", "C", "C", "C", "C", "C", "C", "C", "C", "C", "C", "C", "C", "C", "C", "C", "C", "C", "C", "C", "C", "C", "C", "C", "C", "C", "C", "C", "C", "C", "C", "C", "C", "C", "C", "C", "C", "C", "C", "H", "H", "H", "H", "H", "H", "H", "H", "H", "Al", "Al", "Al", "Al", "Al", "Ti", "Ti", "Al", "Al", "Ti", "Ti", "Al", "Al", "Al", "Al", "Al", "Al", "Ti", "Ti", "Al", "Al", "Ti", "Ti", "Al", "Al", "Al", "Al", "Al", "Al"], "cartesian_positions_angstrom": [[-2.08, 5.527, -17.436], [-0.154, 2.191, -17.435], [4.844, 2.943, -16.818], [2.955, 6.211, -16.661], [4.173, 0.338, -16.215], [2.25, 3.658, -16.215], [-0.466, 4.236, -15.567], [1.482, 0.996, -15.503], [6.308, 1.662, -14.9], [4.467, 4.853, -14.896], [3.763, 2.319, -14.375], [1.265, 2.188, -11.595], [-1.244, 6.547, -11.596], [5.037, -0.002, -11.601], [3.765, 6.532, -11.595], [5.05, 4.364, -11.589], [0.0, 4.366, -11.599], [2.517, 4.375, -11.596], [6.29, 2.176, -11.592], [3.766, 2.188, -11.592], [1.26, 2.182, -10.494], [-1.262, 6.538, -10.495], [-0.003, -0.005, -10.494], [1.259, 6.542, -10.5], [-2.518, 4.358, -10.489], [-0.003, 4.364, -10.499], [2.515, 4.363, -10.495], [6.294, 2.178, -10.492], [3.774, 2.178, -10.488], [1.256, 0.725, -10.014], [-0.0, 2.908, -10.013], [1.256, 5.088, -10.013], [3.774, 0.721, -10.013], [-1.261, 5.086, -10.01], [6.295, 0.725, -10.01], [3.775, 5.085, -10.009], [2.517, 2.909, -10.009], [5.036, 2.903, -10.009], [1.257, 0.725, -8.473], [1.255, 5.09, -8.466], [3.77, 5.082, -8.465], [3.775, 0.722, -8.468], [-1.268, 5.086, -8.465], [0.001, 2.908, -8.469], [6.291, 0.722, -8.464], [5.036, 2.906, -8.466], [2.515, 2.904, -8.464], [5.032, 1.452, -7.95], [3.776, 3.628, -7.95], [-2.528, 5.814, -7.953], [-1.258, 3.632, -7.951], [-0.002, 1.454, -7.955], [2.515, 1.45, -7.953], [2.515, 5.811, -7.948], [1.258, 3.635, -7.952], [-0.007, 5.811, -7.95], [2.515, 1.457, -6.414], [-0.001, 1.458, -6.415], [5.032, 1.455, -6.412], [-1.264, 3.635, -6.415], [-0.004, 5.821, -6.411], [2.512, 5.818, -6.411], [-2.525, 5.816, -6.415], [1.257, 3.638, -6.413], [3.776, 3.636, -6.413], [1.258, 2.186, -5.897], [-1.265, 6.543, -5.902], [-0.005, 4.367, -5.902], [-3.782, 6.543, -5.9], [2.518, 4.364, -5.9], [3.775, 2.184, -5.902], [1.255, 6.543, -5.9], [-2.52, 4.364, -5.9], [-1.263, 2.183, -5.903], [-2.515, 4.37, -4.364], [1.258, 2.181, -4.358], [-1.257, 2.186, -4.366], [-0.0, 0.008, -4.362], [2.524, 4.36, -4.36], [3.776, 2.183, -4.365], [0.006, 4.36, -4.359], [5.037, -0.002, -4.36], [-1.261, 6.538, -4.361], [5.035, 2.913, -3.851], [3.779, 5.095, -3.849], [6.291, 0.733, -3.849], [-0.0, 2.906, -3.846], [-1.254, 5.085, -3.848], [1.261, 0.727, -3.849], [2.519, 2.907, -3.847], [1.266, 5.087, -3.849], [3.776, 0.728, -3.854], [5.036, 2.907, -2.313], [3.777, 5.088, -2.313], [6.294, 0.727, -2.313], [0.0, 2.907, -2.313], [-1.259, 5.088, -2.313], [1.259, 0.727, -2.313], [2.518, 2.907, -2.313], [1.259, 5.088, -2.313], [3.777, 0.727, -2.313], [-1.259, 3.634, -1.799], [-2.518, 5.814, -1.799], [0.0, 1.454, -1.799], [1.259, 3.634, -1.799], [0.0, 5.814, -1.799], [2.518, 1.454, -1.799], [3.777, 3.634, -1.799], [2.518, 5.814, -1.799], [5.036, 1.454, -1.799], [-1.259, 3.634, -0.257], [-2.518, 5.814, -0.257], [0.0, 1.454, -0.257], [1.259, 3.634, -0.257], [0.0, 5.814, -0.257], [2.518, 1.454, -0.257], [3.777, 3.634, -0.257], [2.518, 5.814, -0.257], [5.036, 1.454, -0.257], [0.0, 4.361, 0.257], [-1.259, 6.541, 0.257], [1.259, 2.18, 0.257], [2.518, 4.361, 0.257], [1.259, 6.541, 0.257], [3.777, 2.18, 0.257], [5.036, 4.361, 0.257], [0.0, 0.0, 0.257], [-1.259, 2.18, 0.257], [0.0, 4.361, 1.799], [-1.259, 6.541, 1.799], [1.259, 2.18, 1.799], [2.518, 4.361, 1.799], [1.259, 6.541, 1.799], [3.777, 2.18, 1.799], [5.036, 4.361, 1.799], [0.0, 0.0, 1.799], [-1.259, 2.18, 1.799], [1.259, 5.088, 2.313], [3.777, 0.727, 2.313], [2.518, 2.907, 2.313], [3.777, 5.088, 2.313], [6.294, 0.727, 2.313], [5.036, 2.907, 2.313], [-1.259, 5.088, 2.313], [1.259, 0.727, 2.313], [0.0, 2.907, 2.313], [1.249, 5.09, 3.849], [3.774, 0.726, 3.848], [2.514, 2.911, 3.851], [3.774, 5.092, 3.852], [6.291, 0.732, 3.85], [5.032, 2.908, 3.851], [-1.262, 5.093, 3.848], [1.252, 0.727, 3.847], [-0.005, 2.91, 3.849], [-2.519, 5.817, 4.362], [-1.262, 3.639, 4.361], [-0.002, 1.458, 4.364], [5.03, 1.454, 4.365], [2.513, 1.453, 4.36], [3.774, 3.637, 4.365], [2.51, 5.816, 4.361], [1.254, 3.637, 4.362], [-0.005, 5.817, 4.361], [3.772, 3.64, 5.903], [-2.524, 5.819, 5.9], [-0.008, 1.46, 5.902], [2.512, 1.455, 5.905], [5.028, 1.46, 5.903], [-1.264, 3.637, 5.905], [1.252, 3.64, 5.9], [2.51, 5.817, 5.906], [-0.005, 5.817, 5.899], [-1.266, 2.183, 6.416], [1.25, 6.548, 6.418], [2.513, -0.001, 6.424], [-0.005, 4.366, 6.419], [3.771, 2.187, 6.421], [1.252, 2.186, 6.417], [2.512, 4.361, 6.418], [-3.782, 6.548, 6.418], [5.031, 4.366, 6.419], [-1.265, 2.185, 7.955], [1.251, 6.547, 7.96], [-1.266, 6.546, 7.967], [-0.01, 4.368, 7.961], [3.77, 2.184, 7.963], [1.252, 2.186, 7.959], [2.511, 4.366, 7.961], [-3.786, 6.546, 7.96], [-2.525, 4.366, 7.962], [6.286, 0.733, 8.444], [1.25, 0.731, 8.445], [2.512, 2.912, 8.448], [5.031, 2.911, 8.44], [-0.01, 2.912, 8.442], [-1.268, 5.092, 8.454], [3.769, 0.732, 8.45], [3.769, 5.094, 8.449], [1.252, 5.091, 8.445], [1.277, 0.729, 9.545], [6.29, 0.722, 9.545], [2.514, 2.919, 9.548], [-0.024, 2.898, 9.544], [5.019, 2.923, 9.544], [-1.262, 5.083, 9.556], [3.769, 0.742, 9.549], [3.767, 5.088, 9.55], [1.256, 5.087, 9.546], [5.032, 2.954, 12.314], [2.491, 3.608, 12.826], [4.329, 0.428, 12.835], [-0.231, 4.269, 13.438], [1.706, 1.038, 13.499], [4.629, 4.933, 14.15], [6.538, 1.611, 14.154], [2.063, 5.597, 14.594], [3.944, 2.33, 14.757], [-0.455, 6.283, 15.369], [1.395, 3.077, 15.374], [0.631, 0.413, 15.952], [-1.285, 3.668, 15.955], [3.549, 4.303, 16.611], [5.458, 0.993, 16.611], [0.848, 4.9, 17.276], [2.734, 1.627, 17.268], [-1.856, 5.52, 17.908], [0.035, 2.246, 17.908], [5.039, 2.957, 18.478], [3.162, 6.235, 18.515], [2.504, 3.67, 19.085], [4.39, 0.403, 19.085], [1.692, 1.025, 19.726], [-0.199, 4.294, 19.717], [4.653, 4.889, 20.383], [6.519, 1.656, 20.383], [1.936, 5.526, 21.037], [3.796, 2.24, 21.039]]}, "structure_relaxed_in_r2scan": {"lattice_angstrom": [[7.553, 0.0, 0.0], [-3.777, 6.541, 0.0], [3.243, -2.584, 39.083]], "species": ["Ti", "Ti", "Al", "Al", "Ti", "Ti", "Al", "Al", "Al", "Al", "Al", "H", "H", "H", "H", "H", "H", "H", "H", "H", "C", "C", "C", "C", "C", "C", "C", "C", "C", "C", "C", "C", "C", "C", "C", "C", "C", "C", "C", "C", "C", "C", "C", "C", "C", "C", "C", "C", "C", "C", "C", "C", "C", "C", "C", "C", "C", "C", "C", "C", "C", "C", "C", "C", "C", "C", "C", "C", "C", "C", "C", "C", "C", "C", "C", "C", "C", "C", "C", "C", "C", "C", "C", "C", "C", "C", "C", "C", "C", "C", "C", "C", "C", "C", "C", "C", "C", "C", "C", "C", "C", "C", "C", "C", "C", "C", "C", "C", "C", "C", "C", "C", "C", "C", "C", "C", "C", "C", "C", "C", "C", "C", "C", "C", "C", "C", "C", "C", "C", "C", "C", "C", "C", "C", "C", "C", "C", "C", "C", "C", "C", "C", "C", "C", "C", "C", "C", "C", "C", "C", "C", "C", "C", "C", "C", "C", "C", "C", "C", "C", "C", "C", "C", "C", "C", "C", "C", "C", "C", "C", "C", "C", "C", "C", "C", "C", "C", "C", "C", "C", "C", "C", "C", "C", "C", "C", "C", "C", "C", "C", "C", "C", "C", "C", "C", "C", "C", "C", "C", "C", "H", "H", "H", "H", "H", "H", "H", "H", "H", "Al", "Al", "Al", "Al", "Al", "Ti", "Ti", "Al", "Al", "Ti", "Ti", "Al", "Al", "Al", "Al", "Al", "Al", "Ti", "Ti", "Al", "Al", "Ti", "Ti", "Al", "Al", "Al", "Al", "Al", "Al"], "cartesian_positions_angstrom": [[-2.086, 5.516, -17.45], [-0.163, 2.189, -17.445], [4.853, 2.951, -16.818], [2.947, 6.201, -16.699], [4.169, 0.349, -16.221], [2.241, 3.656, -16.226], [-0.445, 4.252, -15.573], [1.458, 0.968, -15.45], [6.352, 1.622, -14.901], [4.458, 4.892, -14.892], [3.804, 2.345, -14.378], [1.257, 2.183, -11.62], [-1.26, 6.535, -11.618], [5.034, 0.004, -11.617], [3.776, 6.536, -11.619], [5.025, 4.354, -11.623], [-0.004, 4.367, -11.619], [2.514, 4.361, -11.622], [6.293, 2.185, -11.622], [3.786, 2.18, -11.62], [1.261, 2.18, -10.516], [-1.263, 6.542, -10.515], [0.0, -0.003, -10.516], [1.26, 6.545, -10.514], [-2.522, 4.359, -10.52], [-0.007, 4.363, -10.516], [2.513, 4.36, -10.52], [6.299, 2.18, -10.519], [3.776, 2.18, -10.51], [1.256, 0.727, -10.025], [0.002, 2.909, -10.029], [1.254, 5.089, -10.031], [3.774, 0.725, -10.028], [-1.266, 5.09, -10.03], [6.298, 0.728, -10.029], [3.773, 5.085, -10.032], [2.518, 2.909, -10.029], [5.039, 2.905, -10.034], [1.256, 0.731, -8.477], [1.26, 5.089, -8.482], [3.782, 5.088, -8.483], [3.774, 0.725, -8.477], [-1.262, 5.088, -8.482], [0.001, 2.907, -8.481], [6.295, 0.73, -8.481], [5.035, 2.906, -8.483], [2.515, 2.906, -8.48], [5.034, 1.452, -7.965], [3.774, 3.634, -7.968], [-2.516, 5.818, -7.966], [-1.258, 3.634, -7.967], [-0.003, 1.457, -7.965], [2.517, 1.454, -7.965], [2.52, 5.816, -7.969], [1.259, 3.636, -7.97], [-0.0, 5.811, -7.968], [2.518, 1.45, -6.422], [-0.002, 1.456, -6.426], [5.035, 1.452, -6.422], [-1.259, 3.632, -6.425], [-0.001, 5.809, -6.426], [2.52, 5.812, -6.426], [-2.517, 5.817, -6.425], [1.26, 3.629, -6.429], [3.777, 3.628, -6.424], [1.259, 2.178, -5.914], [-1.256, 6.537, -5.911], [0.004, 4.356, -5.916], [-3.776, 6.543, -5.913], [2.518, 4.357, -5.914], [3.776, 2.176, -5.909], [1.258, 6.537, -5.917], [-2.519, 4.362, -5.914], [-1.261, 2.179, -5.908], [-2.519, 4.359, -4.37], [1.259, 2.18, -4.372], [-1.261, 2.181, -4.366], [-0.001, 0.001, -4.371], [2.519, 4.36, -4.37], [3.779, 2.179, -4.368], [-0.002, 4.36, -4.374], [5.031, 0.002, -4.373], [-1.26, 6.541, -4.37], [5.035, 2.907, -3.85], [3.777, 5.09, -3.855], [6.292, 0.726, -3.856], [0.0, 2.907, -3.855], [-1.26, 5.087, -3.856], [1.259, 0.726, -3.856], [2.52, 2.904, -3.855], [1.258, 5.088, -3.857], [3.774, 0.726, -3.854], [5.036, 2.907, -2.313], [3.777, 5.088, -2.313], [6.294, 0.727, -2.313], [0.0, 2.907, -2.313], [-1.259, 5.088, -2.313], [1.259, 0.727, -2.313], [2.518, 2.907, -2.313], [1.259, 5.088, -2.313], [3.777, 0.727, -2.313], [-1.259, 3.634, -1.799], [-2.518, 5.814, -1.799], [0.0, 1.454, -1.799], [1.259, 3.634, -1.799], [0.0, 5.814, -1.799], [2.518, 1.454, -1.799], [3.777, 3.634, -1.799], [2.518, 5.814, -1.799], [5.036, 1.454, -1.799], [-1.259, 3.634, -0.257], [-2.518, 5.814, -0.257], [0.0, 1.454, -0.257], [1.259, 3.634, -0.257], [0.0, 5.814, -0.257], [2.518, 1.454, -0.257], [3.777, 3.634, -0.257], [2.518, 5.814, -0.257], [5.036, 1.454, -0.257], [0.0, 4.361, 0.257], [-1.259, 6.541, 0.257], [1.259, 2.18, 0.257], [2.518, 4.361, 0.257], [1.259, 6.541, 0.257], [3.777, 2.18, 0.257], [5.036, 4.361, 0.257], [0.0, 0.0, 0.257], [-1.259, 2.18, 0.257], [0.0, 4.361, 1.799], [-1.259, 6.541, 1.799], [1.259, 2.18, 1.799], [2.518, 4.361, 1.799], [1.259, 6.541, 1.799], [3.777, 2.18, 1.799], [5.036, 4.361, 1.799], [0.0, 0.0, 1.799], [-1.259, 2.18, 1.799], [1.259, 5.088, 2.313], [3.777, 0.727, 2.313], [2.518, 2.907, 2.313], [3.777, 5.088, 2.313], [6.294, 0.727, 2.313], [5.036, 2.907, 2.313], [-1.259, 5.088, 2.313], [1.259, 0.727, 2.313], [0.0, 2.907, 2.313], [1.26, 5.088, 3.853], [3.775, 0.729, 3.854], [2.518, 2.907, 3.853], [3.777, 5.088, 3.853], [6.296, 0.726, 3.855], [5.037, 2.908, 3.854], [-1.258, 5.087, 3.854], [1.263, 0.728, 3.855], [-0.001, 2.91, 3.855], [-2.517, 5.814, 4.367], [-1.259, 3.634, 4.37], [0.002, 1.455, 4.365], [5.037, 1.454, 4.366], [2.519, 1.455, 4.369], [3.777, 3.634, 4.367], [2.519, 5.813, 4.366], [1.26, 3.635, 4.368], [0.001, 5.815, 4.368], [3.776, 3.636, 5.91], [-2.52, 5.816, 5.91], [0.002, 1.455, 5.91], [2.519, 1.454, 5.91], [5.035, 1.454, 5.91], [-1.26, 3.634, 5.912], [1.258, 3.636, 5.911], [2.519, 5.813, 5.906], [0.0, 5.817, 5.913], [-1.258, 2.18, 6.422], [1.263, 6.541, 6.423], [2.515, 0.002, 6.423], [-0.002, 4.362, 6.424], [3.776, 2.182, 6.421], [1.262, 2.182, 6.422], [2.517, 4.363, 6.424], [-3.78, 6.542, 6.424], [5.036, 4.362, 6.424], [-1.259, 2.182, 7.971], [1.258, 6.542, 7.971], [-1.259, 6.543, 7.97], [0.0, 4.363, 7.971], [3.775, 2.18, 7.968], [1.26, 2.181, 7.97], [2.519, 4.361, 7.97], [-3.779, 6.543, 7.972], [-2.517, 4.362, 7.972], [6.293, 0.729, 8.459], [1.258, 0.727, 8.458], [2.518, 2.909, 8.458], [5.035, 2.907, 8.451], [0.0, 2.909, 8.457], [-1.257, 5.09, 8.457], [3.776, 0.727, 8.458], [3.777, 5.089, 8.459], [1.26, 5.087, 8.456], [1.258, 0.728, 9.561], [6.292, 0.727, 9.561], [2.52, 2.903, 9.561], [0.002, 2.912, 9.561], [5.046, 2.903, 9.561], [-1.258, 5.092, 9.56], [3.772, 0.73, 9.561], [3.775, 5.093, 9.562], [1.261, 5.089, 9.559], [4.967, 2.91, 12.301], [2.42, 3.633, 12.824], [4.312, 0.363, 12.815], [-0.241, 4.286, 13.373], [1.662, 1.004, 13.496], [4.602, 4.906, 14.144], [6.529, 1.599, 14.15], [2.046, 5.595, 14.621], [3.916, 2.304, 14.74], [-0.474, 6.279, 15.372], [1.379, 3.066, 15.367], [0.607, 0.398, 15.949], [-1.299, 3.654, 15.934], [3.55, 4.295, 16.617], [5.455, 1.0, 16.618], [0.87, 4.904, 17.284], [2.752, 1.63, 17.273], [-1.844, 5.52, 17.9], [0.038, 2.261, 17.906], [5.049, 2.962, 18.487], [3.186, 6.249, 18.519], [2.525, 3.692, 19.106], [4.42, 0.409, 19.1], [1.706, 1.04, 19.733], [-0.188, 4.308, 19.722], [4.685, 4.916, 20.389], [6.557, 1.67, 20.388], [1.981, 5.557, 21.072], [3.851, 2.272, 21.057]]}}], "notes_on_the_results": {"notes": ["at hole barriers under 0.59 eV the Fermi level is inside r²SCAN's own valence band, whose holes may hold the barrier up", "the search could add or remove atoms at the chemical potentials given, as if from a reservoir, and the interface energy includes what that gained; had the two crystals been their only source, with pure elements left over, the same cells would give 1.00 J/m², or less if those elements reacted in turn"]}, "run_times": ["structure search with the learned potential PET-MAD, 2 runs (218 to 238 atoms): 1,488 to 1,703 s each on 16 vCPUs (AMD EPYC, Intel Xeon).", "r²SCAN relaxation in our DFT code, 2 runs (218 to 238 atoms): 145 to 195 s each on 16 vCPUs (AMD EPYC).", "r²SCAN single point in our DFT code, 2 runs (218 to 238 atoms): 294 to 589 s each on 16 vCPUs (AMD EPYC, Intel Xeon)."]}